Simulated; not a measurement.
{"material": "amorphous SiO₂/largely crystalline HfO₂ with an oxide layer of 75% Po and 25% Ga", "family": "dipole layers between amorphous silica and largely crystalline hafnia", "design": {"dopant": "Po", "codopant": "Ga", "share": 25}, "added_cations_1e14_per_cm2": {"Ga": 1.81, "Po": 5.44}, "method": "Learned potentials made this structure. NEP89 quenched the two films, and PET-MAD relaxed them, and then, with every mass set to 25 u, melted the middle of the stack at 5000 K, held it at 3200 K for 4.5 ps, cooled it to 1400 K in 9 ps and then to 100 K, and relaxed it. r²SCAN at 500 eV (PAW, Γ point, dipole correction) then relaxed it for up to 12 steps, towards 0.12 eV/Å. Atoms tagged 0 stayed where the potentials put them, and those tagged 2 moved as one body. The undoped stacks' and crystalline oxides' values were calculated beforehand in the DFT code, with the same PAW files. A threshold shift is the vacuum step of a blank, which is the same stack with a layer of HfO₂, less this stack's.", "check_against_measurements": "This method missed its check: for six elements, differences between mean shifts were 0.32 V off, where 0.25 was allowed and predicting no change gives 0.44. That supports a large change's direction, and not its size. The other quantities are unchecked. No measured shift was compared for Ga. No measured shift was compared for Po.", "limits": "There is no silicon channel, gate metal or fixed charge, and the layer was put at the interface by hand. The potentials have no explicit long-range electrostatics. PET-MAD's energies favour large dipoles more than r²SCAN's do, so it probably exaggerates differences between layers. The slab's free faces can set its gap. The melt's height is fixed by an assumed volume for each oxide, which the added thickness mostly repeats.", "note": "This is one small glass. Its step scatters from glass to glass by 0.6 to 1.2 V, depending on the layer, so only the mean of many is a prediction. A state's shares are as the DFT code divides it among the atoms, and another division would give other shares.", "zero_of_the_shifts": "The blank only adds HfO₂ to HfO₂, which should shift nothing, yet its vacuum step lies 0.26 ± 0.05 V from that of the stack with no layer, for an unknown cause. So the zero of these shifts is unsure by about that much, and those from the blank were mostly more negative than the measured ones.", "threshold_shift_of_all_cells_V": {"mean": -0.705, "standard_error": 0.066, "cells": 123, "mean_from_the_stack_with_no_layer": -0.446}, "r2SCAN": {"vacuum_step_hafnia_less_silica_eV": 0.773, "slab_gap_eV": 1.808, "highest_filled_state_shares": {"Si": 0.0, "O": 0.96, "Hf": 0.04, "Po": 0.0, "Ga": 0.0}, "lowest_empty_state_shares": {"Si": 0.03, "O": 0.47, "Hf": 0.01, "Po": 0.49, "Ga": 0.01}, "threshold_shift_V": -2.299, "largest_force_left_eV_per_angstrom": 0.114, "dopants": {"Ga": {"effective_coordination_number": 4.24, "oxygen_bond_angstrom": 1.882, "share_of_its_oxygens_on_Si": 0.56, "share_of_its_oxygens_on_Hf": 0.33}, "Po": {"effective_coordination_number": 3.94, "oxygen_bond_angstrom": 2.106, "share_of_its_oxygens_on_Si": 0.64, "share_of_its_oxygens_on_Hf": 0.23}}, "Si_O_Si_bridges": 37, "oxygens_on_one_Si": 22, "O_O_bonds": 0}, "structure_from_the_learned_potentials": {"cell_angstrom": [10.5, 10.5, 30.0], "elements": "Si Si O O Si O Si O Si Si O O O O O O Si O O Si O O Si O O O O O Si O O O O Si O O Si Si O O Si O Si Si O O Si Si O O O O O O Si O O O O O O O Si O O Si O Si Si O O Si O O O Hf Hf O Hf Hf O Hf Hf O O O O O O Hf O O O O O O O O O Hf Hf O O O Hf Hf O O O Hf O O O O Hf O Hf O O Hf Hf O Hf Hf Hf Hf O O O O O Hf O Hf O O O O O Hf O O O Hf Po O O O Po O O O O O O Po Po Po Ga Ga O O O O O O Po", "tags": "10101111000111100010000110110000000110011110001110101001110001100001000111221222111212212211122122212112111212222121112212112121112222112121112211111111111111111111111", "positions_angstrom": [[9.984, 5.024, 11.186], [3.743, 7.962, 6.477], [9.898, 6.554, 10.516], [6.683, 7.696, 8.372], [10.305, 5.311, 14.054], [1.342, 7.972, 9.729], [4.034, 2.699, 14.778], [2.713, 5.64, 9.549], [7.82, 4.75, 7.53], [2.595, 2.684, 7.806], [5.491, 1.182, 6.643], [9.987, 0.274, 19.114], [1.028, 5.194, 15.076], [3.799, 2.834, 13.134], [6.402, 8.317, 13.802], [7.615, 5.301, 9.048], [2.109, 6.927, 8.786], [10.08, 1.79, 8.643], [6.231, 6.769, 10.816], [6.416, 6.373, 9.256], [4.412, 10.348, 8.605], [3.906, 3.559, 8.126], [4.159, 0.345, 7.069], [7.036, 0.828, 14.018], [8.436, 0.987, 11.514], [9.396, 4.462, 7.367], [6.536, 5.815, 13.654], [4.32, 1.493, 10.873], [6.806, 7.455, 6.76], [1.114, 6.364, 7.654], [6.284, 1.548, 9.14], [2.072, 2.208, 9.243], [2.573, 7.153, 5.625], [4.028, 4.717, 9.247], [5.128, 5.672, 8.594], [0.366, 4.922, 12.544], [10.228, 8.026, 9.847], [6.64, 1.864, 7.574], [7.368, 5.939, 6.505], [8.334, 7.891, 16.866], [9.876, 0.226, 11.534], [5.074, 6.761, 15.708], [7.639, 9.402, 17.001], [9.496, 8.738, 6.832], [3.752, 9.564, 6.177], [1.523, 3.654, 7.133], [4.637, 2.848, 11.708], [0.55, 2.348, 9.784], [4.337, 4.097, 10.719], [0.493, 5.216, 5.437], [8.439, 4.879, 11.736], [6.892, 3.44, 7.297], [10.45, 0.08, 13.032], [9.544, 8.254, 8.393], [1.056, 6.641, 6.062], [9.594, 6.794, 13.866], [9.77, 9.264, 10.8], [0.486, 1.269, 10.97], [3.296, 7.754, 8.041], [2.926, 1.389, 6.916], [8.011, 1.134, 7.177], [8.81, 10.422, 16.437], [5.465, 6.994, 14.169], [10.473, 7.84, 5.88], [5.292, 7.533, 6.144], [9.605, 1.288, 7.149], [10.063, 10.273, 6.767], [5.217, 0.545, 9.867], [0.107, 3.94, 6.429], [7.954, 8.522, 6.29], [10.096, 2.412, 6.04], [9.805, 7.341, 17.381], [7.314, 4.787, 17.163], [10.007, 7.821, 18.951], [1.873, 4.029, 22.746], [8.593, 0.528, 24.128], [10.324, 1.028, 17.238], [4.591, 7.534, 22.552], [3.346, 0.53, 24.137], [6.007, 2.28, 23.027], [0.807, 0.275, 15.622], [1.382, 0.621, 20.141], [1.621, 4.372, 16.8], [9.844, 4.032, 22.542], [0.036, 3.844, 10.211], [9.842, 0.531, 22.546], [4.642, 2.284, 24.504], [5.92, 9.361, 20.959], [4.592, 0.534, 22.55], [0.76, 5.78, 23.028], [1.292, 4.07, 18.732], [4.343, 9.773, 13.257], [3.473, 6.704, 20.393], [9.841, 7.531, 22.542], [1.872, 7.532, 22.747], [6.224, 2.939, 12.034], [9.89, 2.283, 24.502], [7.45, 9.281, 24.552], [7.45, 5.776, 24.557], [5.246, 4.956, 16.879], [6.007, 9.28, 23.03], [2.093, 7.619, 18.297], [8.721, 4.307, 19.638], [2.199, 2.28, 24.563], [1.762, 7.603, 20.193], [3.324, 0.68, 16.879], [6.273, 9.588, 16.208], [2.2, 9.281, 24.562], [0.597, 9.265, 20.894], [3.344, 7.53, 24.139], [7.122, 0.53, 22.736], [4.592, 4.038, 22.552], [1.872, 0.53, 22.749], [4.63, 8.835, 18.859], [0.759, 2.28, 23.031], [3.194, 1.959, 20.35], [7.107, 5.338, 19.253], [5.756, 2.176, 20.864], [9.891, 9.276, 24.502], [8.596, 7.527, 24.129], [0.057, 4.144, 20.257], [7.449, 2.278, 24.551], [4.622, 0.279, 20.152], [5.279, 7.524, 20.258], [0.758, 9.28, 23.03], [3.84, 7.72, 17.414], [7.122, 4.03, 22.737], [4.391, 1.119, 15.086], [5.31, 3.982, 18.696], [7.492, 9.726, 18.582], [7.119, 7.528, 22.744], [3.344, 4.03, 24.138], [9.891, 5.778, 24.499], [8.595, 4.028, 24.127], [0.765, 5.912, 20.877], [0.579, 2.311, 20.914], [4.642, 5.781, 24.514], [4.607, 0.953, 18.254], [2.199, 5.781, 24.558], [4.456, 3.525, 20.447], [10.088, 2.961, 16.863], [5.844, 5.467, 20.853], [4.644, 9.283, 24.508], [6.005, 5.778, 23.035], [4.284, 8.46, 11.578], [2.9, 9.79, 20.393], [1.624, 8.747, 14.021], [1.701, 0.979, 18.11], [2.287, 0.033, 13.3], [3.443, 9.332, 16.349], [0.405, 8.101, 16.467], [10.002, 5.739, 17.246], [5.474, 6.53, 18.288], [7.49, 7.226, 19.838], [2.489, 9.614, 11.51], [10.252, 9.109, 14.826], [8.779, 9.07, 20.076], [7.849, 2.313, 13.014], [5.771, 10.077, 14.512], [8.941, 4.383, 16.467], [4.197, 7.037, 13.16], [5.762, 9.839, 10.79], [9.101, 4.331, 14.616], [2.736, 2.796, 15.85], [3.256, 5.429, 17.036], [5.144, 3.724, 15.285], [7.805, 6.809, 12.424]]}, "structure_after_r2SCAN": {"cell_angstrom": [10.5, 10.5, 30.0], "elements": "Si Si O O Si O Si O Si Si O O O O O O Si O O Si O O Si O O O O O Si O O O O Si O O Si Si O O Si O Si Si O O Si Si O O O O O O Si O O O O O O O Si O O Si O Si Si O O Si O O O Hf Hf O Hf Hf O Hf Hf O O O O O O Hf O O O O O O O O O Hf Hf O O O Hf Hf O O O Hf O O O O Hf O Hf O O Hf Hf O Hf Hf Hf Hf O O O O O Hf O Hf O O O O O Hf O O O Hf Po O O O Po O O O O O O Po Po Po Ga Ga O O O O O O Po", "tags": "10101111000111100010000110110000000110011110001110101001110001100001000111221222111212212211122122212112111212222121112212112121112222112121112211111111111111111111111", "positions_angstrom": [[10.01, 5.003, 11.131], [3.743, 7.962, 6.477], [9.904, 6.556, 10.504], [6.683, 7.696, 8.372], [10.386, 5.172, 13.988], [1.345, 7.976, 9.719], [4.126, 2.561, 14.734], [2.72, 5.647, 9.552], [7.82, 4.75, 7.53], [2.595, 2.684, 7.806], [5.491, 1.182, 6.643], [10.114, 0.049, 19.051], [1.135, 5.04, 14.964], [3.807, 2.743, 13.105], [6.436, 8.18, 13.694], [7.615, 5.301, 9.048], [2.109, 6.927, 8.786], [10.08, 1.79, 8.643], [6.287, 6.77, 10.808], [6.416, 6.373, 9.256], [4.412, 10.348, 8.605], [3.906, 3.559, 8.126], [4.159, 0.345, 7.069], [7.118, 0.673, 13.981], [8.483, 1.004, 11.554], [9.396, 4.462, 7.367], [6.564, 5.674, 13.547], [4.294, 1.466, 10.832], [6.806, 7.455, 6.76], [1.114, 6.364, 7.654], [6.284, 1.548, 9.14], [2.072, 2.208, 9.243], [2.573, 7.153, 5.625], [4.028, 4.717, 9.247], [5.128, 5.672, 8.594], [0.428, 4.861, 12.453], [10.233, 8.034, 9.848], [6.64, 1.864, 7.574], [7.368, 5.939, 6.505], [8.47, 7.653, 16.754], [9.913, 0.228, 11.557], [5.143, 6.592, 15.6], [7.787, 9.167, 16.95], [9.496, 8.738, 6.832], [3.752, 9.564, 6.177], [1.523, 3.654, 7.133], [4.638, 2.804, 11.683], [0.555, 2.344, 9.78], [4.347, 4.077, 10.709], [0.493, 5.216, 5.437], [8.482, 4.818, 11.684], [6.892, 3.44, 7.297], [10.514, 0.025, 13.03], [9.544, 8.254, 8.393], [1.056, 6.641, 6.062], [9.611, 6.636, 13.814], [9.781, 9.276, 10.792], [0.503, 1.288, 10.98], [3.296, 7.754, 8.041], [2.926, 1.389, 6.916], [8.011, 1.134, 7.177], [8.985, 10.163, 16.374], [5.488, 6.852, 14.068], [10.473, 7.84, 5.88], [5.292, 7.533, 6.144], [9.605, 1.288, 7.149], [10.063, 10.273, 6.767], [5.225, 0.53, 9.864], [0.107, 3.94, 6.429], [7.954, 8.522, 6.29], [10.096, 2.412, 6.04], [9.938, 7.107, 17.29], [7.438, 4.6, 17.043], [10.136, 7.577, 18.845], [2.028, 3.789, 22.616], [8.748, 0.288, 23.998], [10.46, 0.819, 17.227], [4.746, 7.294, 22.422], [3.501, 0.29, 24.007], [6.162, 2.04, 22.897], [0.949, 0.053, 15.574], [1.547, 0.372, 20.09], [1.731, 4.254, 16.739], [9.999, 3.792, 22.411], [0.051, 3.854, 10.123], [9.998, 0.291, 22.415], [4.797, 2.043, 24.374], [6.107, 9.129, 20.831], [4.747, 0.294, 22.419], [0.915, 5.54, 22.897], [1.409, 3.835, 18.621], [4.409, 9.702, 13.229], [3.637, 6.464, 20.211], [9.996, 7.291, 22.412], [2.027, 7.292, 22.617], [6.227, 2.819, 11.995], [10.045, 2.043, 24.371], [7.605, 9.041, 24.421], [7.605, 5.536, 24.426], [5.364, 4.762, 16.813], [6.162, 9.04, 22.899], [2.223, 7.473, 18.185], [8.877, 4.085, 19.487], [2.354, 2.041, 24.433], [1.921, 7.366, 20.095], [3.457, 0.506, 16.831], [6.438, 9.378, 16.132], [2.356, 9.041, 24.432], [0.727, 9.01, 20.763], [3.5, 7.29, 24.009], [7.277, 0.29, 22.606], [4.747, 3.798, 22.422], [2.027, 0.29, 22.619], [4.806, 8.628, 18.75], [0.914, 2.04, 22.901], [3.344, 1.717, 20.255], [7.258, 5.115, 19.146], [5.909, 1.944, 20.718], [10.046, 9.036, 24.372], [8.751, 7.287, 23.998], [0.179, 3.903, 20.184], [7.604, 2.038, 24.42], [4.788, 0.053, 20.071], [5.436, 7.296, 20.154], [0.913, 9.04, 22.9], [3.98, 7.546, 17.327], [7.277, 3.79, 22.607], [4.487, 0.973, 15.008], [5.41, 3.765, 18.562], [7.663, 9.472, 18.522], [7.274, 7.288, 22.614], [3.5, 3.79, 24.008], [10.046, 5.538, 24.368], [8.75, 3.788, 23.996], [0.926, 5.668, 20.74], [0.735, 2.077, 20.783], [4.797, 5.541, 24.383], [4.765, 0.746, 18.152], [2.354, 5.541, 24.428], [4.596, 3.286, 20.349], [10.163, 2.716, 16.765], [5.988, 5.224, 20.718], [4.799, 9.043, 24.378], [6.16, 5.538, 22.905], [4.325, 8.445, 11.564], [3.069, 9.536, 20.308], [1.684, 8.585, 13.874], [1.838, 0.761, 18.038], [2.321, -0.106, 13.307], [3.616, 9.171, 16.231], [0.526, 7.834, 16.329], [10.156, 5.505, 17.138], [5.64, 6.323, 18.158], [7.655, 6.988, 19.731], [2.558, 9.592, 11.477], [10.356, 8.946, 14.805], [8.933, 8.8, 20.01], [7.804, 2.239, 13.057], [5.826, 9.951, 14.514], [9.06, 4.15, 16.401], [4.222, 6.957, 13.063], [5.776, 9.818, 10.769], [9.208, 4.148, 14.527], [2.846, 2.647, 15.799], [3.376, 5.262, 16.941], [5.308, 3.528, 15.176], [7.855, 6.703, 12.428]]}, "run_times": ["melt and quench of 2 cells with the learned potential PET-MAD, 64 runs (167 atoms): 2,151 to 11,276 s each on 4 vCPUs (AMD EPYC, Intel Xeon).", "r²SCAN relaxation, 127 runs (167 atoms): 520 to 3,984 s each on 16 vCPUs (AMD EPYC, Intel Xeon).", "HSE06 single point, 4 runs (167 atoms): 663 to 1,108 s each on 16 vCPUs (AMD EPYC, Intel Xeon)."]}